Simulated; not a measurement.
{"fragment": "SiH(CH3)2", "formula": "SiC2H7", "face": "W(110)", "about": "Part of a network of reactions for the thermal atomic layer deposition of W on itself. The slab was cut from the crystal at rev-vdW-DF2's lattice (a = 3.172 Å), and is 6.7 Å thick, with its lowest 50% of atoms held. In rev-vdW-DF2's tests of this slab with Cl, CO and an adatom, a finer k-mesh than the energies' moved an energy of adsorption by up to 0.04 eV (2.1%), a wider cell (where the site was the same) by 0.010 eV (0.5%), and more held layers by 0.02 eV (0.8%), where the percentages are of those energies' mean size.", "method": "Plane-wave PAW DFT. rev-vdW-DF2 made the structures and vibrations, from starts that learned potentials proposed, and r²SCAN+rVV10, optB88-vdW and RPBE are single points on those structures. optB88-vdW is close kin to rev-vdW-DF2, so their agreement shows little, and RPBE has no dispersion, so it binds large fragments too weakly. A star marks what is adsorbed. Each fragment is alone in its cell on a clean face, where a film that grows is crowded and rough. Energies are electronic, with no zero-point energy unless they say so. The slab is W64, with its lowest 32 atoms held, in a cell of 1.14 nm² by 25 Å, with a dipole correction. Its k-mesh is 3×3 for structures and 3×3 for energies, which are extrapolated from a Gaussian smearing of 0.2 eV. Each energy had a search for lower electronic states. rev-vdW-DF2's also tested for a magnet, and the other methods have spin only where it found one. Free molecules and solids were relaxed in rev-vdW-DF2 too, in cells and meshes of their own, and each method has one cutoff for them and the slab. Atoms count as bonded within 1.22 times the sum of their covalent radii plus 0.1 Å, and hollows of different stacking aren't told apart. Wavenumbers are with the slab held still, so by the reduced mass the stretch of a bond to one of its atoms is too low, by up to about half where that atom is much the lighter.", "search": "The learned potential PET-MAD relaxed 112 starts, which were made by docking it at random sites. It then tried 64 changes to the lowest. Another learned potential relaxed 144 more starts. DFT relaxed 5 of the proposed structures.", "known_errors": ["Against 9 binding energies of H, O and small molecules on Ru, Rh and Ir, derived from measurements, the mean absolute error was 0.33 eV (29% of the mean size) in rev-vdW-DF2, 0.49 (43%) in r²SCAN+rVV10, 0.33 (29%) in optB88-vdW and 0.29 (25%) in RPBE. In rev-vdW-DF2, all of them were too strong. RPBE's error is mostly that of NH₃ and two alkanes, which it binds too weakly or not at all. In rev-vdW-DF2, 7 differences between them of over 0.2 eV (0.61 on average) were 25% off, and 100% had the right sign. So rev-vdW-DF2 missed our pass mark (0.2 eV and 25%, with differences under 50% off and 85% right in sign). Trends between faces are barely tested. No measured case had a halogen, a precursor or a large ligand, or was on Mo or a compound.", "A random 75 early fragments were searched again, about three times as hard and from another seed. In rev-vdW-DF2 that found a state over 0.1 eV lower (3% of a mean formation energy) in 6 of them, by at most 0.8 eV. The larger ones among them had had about 50 to 65 starts on PET-MAD, where later ones have 112."], "formation_energy_eV": {"reaction": "2 CH4(g) + SiH4(g) → SiH(CH3)2* + 2.5 H2(g)", "rev-vdW-DF2": -1.35, "r²SCAN+rVV10": -1.63, "optB88-vdW": -1.22, "RPBE": -0.35, "range": "1.28 eV, 113% of their mean size (0.41 eV without RPBE)", "signs": "agree"}, "in_rev-vdW-DF2": {"bonded": "Si to 3 W; H to 1 W", "bonds_to_the_slab_Å": {"Si5–W(s)": [2.56, 2.64, 2.81], "H6–W(s)": [1.89]}, "own_bonds_Å": {"C1–Si5": 1.92, "Si5–H6": 1.66, "Si5–C7": 1.89}, "bader_charge_e": -0.31, "bader_charges_e": {"C1": -0.74, "Si5": 1.61, "C7": -0.69}, "work_function_eV": {"clean": 5.02, "with_it": 4.43}, "d_band_centre_of_the_bonded_atoms_when_clean_eV": 0.0, "largest_move_of_a_slab_atom_Å": 0.08, "wavenumbers_cm-1": "78 91 116 146 161 203 226 266 300 532 618 663 702 719 742 816 1217 1276 1282 1292 1391 1398 1404 1419 2592 2932 2938 3007 3012 3032", "poses_and_their_eV_above_it_on_the_structures_mesh": [["Si to 3 W; H to 1 W", 0.0], ["C to 1 W; Si to 3 W; H to 1 W", 0.0], ["C to 1 W; Si to 3 W; H to 1 W", 0.04]], "structure_Å": "C1 0.00 0.00 2.78; H2 -0.48 0.87 3.26; H3 0.15 -0.80 3.52; H4 -0.81 -0.41 2.10; Si5 1.73 0.50 2.12; H6 1.63 2.15 1.94; C7 2.84 0.41 3.65; H8 3.81 0.88 3.43; H9 2.37 0.93 4.50; H10 3.01 -0.64 3.93; W(s) 0.05 -0.46 0.08; W(s) 2.81 -0.48 0.02; W(s) 1.87 2.16 0.07"}, "run_times": ["a search for a fragment's poses with the learned potential PET-MAD (74 atoms): 507 s on 16 vCPUs (Intel Xeon).", "relaxations with a learned potential, and not DFT (74 atoms): 23 s on one shared H100.", "rev-vdW-DF2 relaxation of a slab, 6 runs (64 to 74 atoms): 78 to 886 s each on 16 vCPUs (AMD EPYC, Intel Xeon).", "rev-vdW-DF2 single point on a slab, with a search for lower electronic states, 4 runs (64 to 74 atoms): 122 to 888 s each on 16 vCPUs (AMD EPYC, Intel Xeon).", "r²SCAN+rVV10 single point on a slab, with a search for lower electronic states, 2 runs (64 to 74 atoms): 151 to 176 s each on 16 vCPUs (AMD EPYC).", "optB88-vdW single point on a slab, with a search for lower electronic states, 2 runs (64 to 74 atoms): 45 to 77 s each on 16 vCPUs (AMD EPYC, Intel Xeon).", "RPBE single point on a slab, with a search for lower electronic states, 2 runs (64 to 74 atoms): 29 to 68 s each on 16 vCPUs (AMD EPYC, Intel Xeon).", "rev-vdW-DF2 force constants of an adsorbate by finite differences in the DFT code, 2 runs (74 atoms): 1,018 to 2,717 s each on 16 vCPUs (AMD EPYC, Intel Xeon)."]}